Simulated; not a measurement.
{"formula": "Na2CeBiSe4", "space_group": "P2/m", "property": "electric field gradients and quadrupole couplings", "method": {"name": "r²SCAN+rVV10", "program": "dft", "known_error": "In our tests on 74 crystals, none a known magnet or with a U, 83 quadrupole couplings lay typically 10% from the measured ones, but small ones can be far off, and in four salts with nearly degenerate d orbitals Fe's Mössbauer splittings were mostly 1.6 to 3 times too large."}, "notes": ["The gradients are for atoms at rest. Vzz is the tensor's principal value of largest size. A coupling is the size of eQVzz/h, for the isotope's tabulated quadrupole moment Q (Stone, IAEA, INDC(NDS)-0833, 2021, and for Bi arXiv:2503.19488). A site's number counts its element's sites in the structure's order. The gradients are calculated with harder PAW data than usual, which can change the gradients at elements other than Bi by about a tenth.", "Spin–orbit coupling is left out, which can move the gradients at and beside Ce and Bi. In our tests it moved some heavy elements' by next to nothing, and Bi's in Bi₂Se₃ by over half.", "The gradients are those of the magnetic state, whose order, uneven filling of the orbitals or slight distortion can give a site a gradient or an asymmetry that the structure's symmetry forbids. Where it makes a site's atoms differ, the largest is given. An NQR line leaves out the hyperfine field of that order, which would split it.", "The remaining notes are on the crystal's structure and ground state.", "r²SCAN leaves the 4f electron of trivalent Ce at the Fermi level, which can make an insulator a metal. A partly filled 4f shell has several states in r²SCAN, and a calculation can end in one that is up to 0.1 eV per atom above the lowest.", "The ground state's two gaps alone don't show whether spin–orbit coupling has inverted the bands.", "Beside the open 4f shell of trivalent Ce, Eu or Yb, the gap in r²SCAN+rVV10 usually opens at the 4f levels, and was 4 to 8 times too narrow in our tests on five oxides.", "With spin–orbit coupling a gap in r²SCAN+rVV10 is usually too narrow, unless the bands are inverted, so it needn't be nearer the real one than the gap without.", "r²SCAN+rVV10 can choose the wrong magnetic order, or give one to a crystal that really has none."], "caution": "Some of these results are doubtful; see the notes after them.", "values": {"sites": {"Na1": {"Vzz_1e21_V_per_m2": -0.036, "asymmetry": 0.86, "isotope": "23Na", "quadrupole_coupling_size_MHz": 0.091, "highest_NQR_line_MHz": 0.051}, "Na2": {"Vzz_1e21_V_per_m2": -0.039, "asymmetry": 0.33, "isotope": "23Na", "quadrupole_coupling_size_MHz": 0.099, "highest_NQR_line_MHz": 0.05}, "Ce": {"Vzz_1e21_V_per_m2": null}, "Bi": {"Vzz_1e21_V_per_m2": 3.31, "asymmetry": 0.52, "Vzz_axis": "at 42° to its shortest bond (to Se)", "isotope": "209Bi", "quadrupole_coupling_size_MHz": 33.8, "highest_NQR_line_MHz": 5.51}, "Se1": {"Vzz_1e21_V_per_m2": 15.0, "asymmetry": 0.03}, "Se2": {"Vzz_1e21_V_per_m2": -15.6, "asymmetry": 0.12}}}, "structure": {"cell": {"a": 7.344, "b": 4.243, "c": 7.329, "beta": 109.53}, "sites": [["Na", "1a", 0, 0, 0], ["Na", "1e", 0.5, 0.5, 0], ["Ce", "1f", 0, 0.5, 0.5], ["Bi", "1g", 0.5, 0, 0.5], ["Se", "2m", 0.2497, 0, 0.7412], ["Se", "2n", 0.2552, 0.5, 0.258]], "relaxed_in": "r²SCAN+rVV10", "starting_structure": "a calculated one from the Alexandria database"}, "ground_state": {"method": "r²SCAN+rVV10", "program": "dft", "energy_above_hull_meV_per_atom": 2, "magnetic_order": "ferromagnetic", "kind_of_order_is_decided_in_this_method": false}, "notes_on_the_results": {"notes": ["In 10²¹ V/m², Vzz comes out as +2.26 (asymmetry 0.25) at Ce. That isn't given as a value, since the f shell may be partly filled, and this calculation can't be relied on for which of its orbitals are filled.", "By Löwdin's projections, Bi's p orbital along the axis of Vzz holds 0.73 electrons, and the two across it 0.75 each on average. These counts move charge from anions to cations, so they compare only between sites with like neighbours, and to about 0.03 electron. In our tests an imbalance of under 0.2 electron followed the gradient poorly.", "Where the asymmetry is near 1, Vzz's sign and axis say little.", "The remaining notes are on the crystal's structure and ground state.", "The magnetic order is undecided, since the lowest states are too close to rank with confidence.", "The magnetic order is in doubt, since the runs that ranked the orders may have filled the orbitals differently."]}, "run_times": {"this_property": ["r²SCAN+rVV10 single point with electric field gradients (8 atoms, 200 k-points, spin-polarised, 800 eV cutoff): 2.5 min on 16 vCPUs (Intel Xeon).", "r²SCAN+rVV10 single point (8 atoms, 200 k-points, spin-polarised): 63 s on 16 vCPUs (Intel Xeon).", "Together these used 56 vCPU-minutes."]}}